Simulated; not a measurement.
{"formula": "Tl2Cr3Te6", "space_group": "C2/m", "property": "plasma frequency and Fermi velocity", "method": {"name": "r²SCAN+rVV10", "program": "The DFT code and BoltzTraP2 26.3.1", "known_error": "In our tests on 28 metals, its plasma frequencies missed the measured ones by 13% in the median and were mostly too high, most of all in the magnets Fe and FeSn, at 1.7 and 2.6 times the measured."}, "notes": ["BoltzTraP2 interpolated the bands from 185 irreducible k-points. The sums over the Fermi surface are at 300 K, without spin–orbit coupling. The plasma frequency is Drude's, unscreened. All electrons are taken to have one mean free path λ, which isn't calculated. Correlations that make electrons heavier are left out.", "These are the figures of the magnetic order that is given, and can change much with that order.", "The remaining notes are on the crystal's structure and ground state.", "r²SCAN+rVV10 can give a metal moments that are too large, or that the real one lacks, and can choose the wrong order."], "caution": "The crystal's structure or ground state is in some doubt; see the notes after the results.", "values": {"plasma_frequency_eV": 2.2, "rms_fermi_velocity_1e5_m_per_s": 4.37, "resistivity_times_mean_free_path_1e-16_ohm_m2": 46.6, "lowest_plasma_frequency_eV": 1.82, "highest_plasma_frequency_eV": 2.37, "resistivity_times_mean_free_path_along_best_axis_1e-16_ohm_m2": 38.8, "resistivity_times_mean_free_path_along_worst_axis_1e-16_ohm_m2": 70.9, "spin_polarisation_of_current_percent": 35}, "structure": {"cell": {"a": 6.92, "b": 12.016, "c": 8.123, "beta": 106.89}, "sites": [["Tl", "4g", 0, 0.1644, 0], ["Cr", "2c", 0, 0, 0.5], ["Cr", "4h", 0, 0.3295, 0.5], ["Te", "4i", 0.2711, 0, 0.3116], ["Te", "8j", 0.2329, 0.1657, 0.6919]], "relaxed_in": "r²SCAN+rVV10", "starting_structure": "a calculated one from the Alexandria database"}, "ground_state": {"method": "r²SCAN+rVV10", "program": "dft", "energy_above_hull_meV_per_atom": 9, "magnetic_order": "ferromagnetic", "kind_of_order_is_decided_in_this_method": false}, "notes_on_the_results": {"notes": ["The plasma frequency is 2.37 eV along b, 2.35 at 9° from a and 1.82 at 9° from the normal to the ab plane, with a root mean square of 2.20.", "The resistivity times λ is 38.8 × 10⁻¹⁶ Ω m² along b, 40.7 at 6° from a and 70.9 at 6° from the normal to the ab plane, with a harmonic mean of 46.6.", "The mean plasma frequency is 1.80 eV for the majority spin and 1.25 eV for the minority spin, which add in squares. In these sums the two spins have 0.19 and 0.09 states per eV and atom, with root-mean-square velocities of 4.40 and 4.32 × 10⁵ m/s. With one relaxation time, the current's spin polarisation is 35%, in favour of the majority spin.", "The remaining notes are on the crystal's structure and ground state.", "The magnetic order is undecided, since the lowest states are too close to rank with confidence."]}, "run_times": {"this_property": ["r²SCAN+rVV10 single point with band energies, 3 runs (11 atoms, 294 k-points, spin-polarised): from 30 s (bands at 72 k-points) to 49 s (bands at 320 k-points) on 16 vCPUs, summing to 2.1 min.", "BoltzTraP2, band interpolation and Boltzmann transport, 2 runs (11 atoms): 3 s (7 bands, 185 irreducible k-points) and 4 s (6 bands, 72 irreducible k-points) on 4 vCPUs (Intel Xeon).", "Together these used 34 vCPU-minutes."]}}